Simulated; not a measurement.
{"formula": "C16H10N2O3", "space_group": "P-1", "property": "electric field gradients and quadrupole couplings", "method": {"name": "r²SCAN+rVV10", "program": "dft", "known_error": "In our tests on 74 crystals, 83 quadrupole couplings of various elements lay typically 10% from the measured ones, and within 25% four times in five, though small ones can be far off."}, "notes": ["The gradients are for atoms at rest. Vzz is the tensor's principal value of largest size. A coupling is the size of eQVzz/h, for the isotope's tabulated quadrupole moment Q (Stone, IAEA, INDC(NDS)-0833, 2021). A site's number counts its element's sites in the structure's order.", "Our tests had no ²H, and no ¹⁴N in a molecule. Where water or a CH₃, NH₃ or NH₄ group turns, a measured coupling is an average, and can be far smaller.", "The remaining notes are on the crystal's structure and ground state.", "In a crystal of molecules, the gap in r²SCAN+rVV10 was typically 35 to 45% narrower than by G₀W₀ in our tests."], "caution": "Some of these results are doubtful; see the notes after them.", "values": {"sites": {"C1": {"Vzz_1e21_V_per_m2": 2.73, "asymmetry": 0.62}, "C2": {"Vzz_1e21_V_per_m2": 3.27, "asymmetry": 0.2}, "C3": {"Vzz_1e21_V_per_m2": 3.45, "asymmetry": 0.06}, "C4": {"Vzz_1e21_V_per_m2": 2.97, "asymmetry": 0.18}, "C5": {"Vzz_1e21_V_per_m2": 3.15, "asymmetry": 0.05}, "C6": {"Vzz_1e21_V_per_m2": 3.19, "asymmetry": 0.14}, "C7": {"Vzz_1e21_V_per_m2": 3.78, "asymmetry": 0.14}, "C8": {"Vzz_1e21_V_per_m2": 3.17, "asymmetry": 0.09}, "C9": {"Vzz_1e21_V_per_m2": 2.07, "asymmetry": 0.68}, "C10": {"Vzz_1e21_V_per_m2": 2.28, "asymmetry": 0.5}, "C11": {"Vzz_1e21_V_per_m2": -3.69, "asymmetry": 0.71}, "C12": {"Vzz_1e21_V_per_m2": 2.81, "asymmetry": 0.1}, "C13": {"Vzz_1e21_V_per_m2": 2.73, "asymmetry": 0.62}, "C14": {"Vzz_1e21_V_per_m2": 3.33, "asymmetry": 0.16}, "C15": {"Vzz_1e21_V_per_m2": -3.91, "asymmetry": 0.85}, "C16": {"Vzz_1e21_V_per_m2": 2.91, "asymmetry": 0.98}, "H1": {"Vzz_1e21_V_per_m2": 2.84, "asymmetry": 0.06, "isotope": "2H", "quadrupole_coupling_size_MHz": 0.196, "highest_NQR_line_MHz": 0.15}, "H2": {"Vzz_1e21_V_per_m2": 2.69, "asymmetry": 0.08, "isotope": "2H", "quadrupole_coupling_size_MHz": 0.186, "highest_NQR_line_MHz": 0.143}, "H3": {"Vzz_1e21_V_per_m2": 2.83, "asymmetry": 0.05, "isotope": "2H", "quadrupole_coupling_size_MHz": 0.195, "highest_NQR_line_MHz": 0.149}, "H4": {"Vzz_1e21_V_per_m2": 2.78, "asymmetry": 0.07, "isotope": "2H", "quadrupole_coupling_size_MHz": 0.192, "highest_NQR_line_MHz": 0.147}, "H5": {"Vzz_1e21_V_per_m2": 2.88, "asymmetry": 0.04, "isotope": "2H", "quadrupole_coupling_size_MHz": 0.199, "highest_NQR_line_MHz": 0.151}, "H6": {"Vzz_1e21_V_per_m2": 2.88, "asymmetry": 0.04, "isotope": "2H", "quadrupole_coupling_size_MHz": 0.199, "highest_NQR_line_MHz": 0.151}, "H7": {"Vzz_1e21_V_per_m2": 2.84, "asymmetry": 0.06, "isotope": "2H", "quadrupole_coupling_size_MHz": 0.196, "highest_NQR_line_MHz": 0.15}, "H8": {"Vzz_1e21_V_per_m2": 2.88, "asymmetry": 0.04, "isotope": "2H", "quadrupole_coupling_size_MHz": 0.199, "highest_NQR_line_MHz": 0.151}, "H9": {"Vzz_1e21_V_per_m2": 2.6, "asymmetry": 0.05, "isotope": "2H", "quadrupole_coupling_size_MHz": 0.18, "highest_NQR_line_MHz": 0.137}, "H10": {"Vzz_1e21_V_per_m2": 2.91, "asymmetry": 0.05, "isotope": "2H", "quadrupole_coupling_size_MHz": 0.201, "highest_NQR_line_MHz": 0.154}, "O1": {"Vzz_1e21_V_per_m2": -14.0, "asymmetry": 0.03, "isotope": "17O", "quadrupole_coupling_size_MHz": 8.68, "highest_NQR_line_MHz": 2.6}, "O2": {"Vzz_1e21_V_per_m2": 15.5, "asymmetry": 0.55, "isotope": "17O", "quadrupole_coupling_size_MHz": 9.58, "highest_NQR_line_MHz": 2.73}, "O3": {"Vzz_1e21_V_per_m2": -13.8, "asymmetry": 0.39, "isotope": "17O", "quadrupole_coupling_size_MHz": 8.52, "highest_NQR_line_MHz": 2.49}, "N1": {"Vzz_1e21_V_per_m2": -10.9, "asymmetry": 0.41, "Vzz_axis": "at 41° to its shortest bond (to C)", "isotope": "14N", "quadrupole_coupling_size_MHz": 5.37, "highest_NQR_line_MHz": 4.57}, "N2": {"Vzz_1e21_V_per_m2": -8.64, "asymmetry": 0.38, "Vzz_axis": "at 89° to its shortest bond (to N)", "isotope": "14N", "quadrupole_coupling_size_MHz": 4.27, "highest_NQR_line_MHz": 3.61}}}, "structure": {"cell": {"a": 7.118, "b": 7.901, "c": 10.727, "alpha": 82.21, "beta": 85.64, "gamma": 89.6}, "sites": [["C", "2i", 0.0059, 0.1666, 0.0708], ["C", "2i", 0.0303, 0.6349, 0.1258], ["C", "2i", 0.0526, 0.4765, 0.7751], ["C", "2i", 0.0832, 0.2778, 0.963], ["C", "2i", 0.1873, 0.112, 0.6108], ["C", "2i", 0.1991, 0.9502, 0.5737], ["C", "2i", 0.2442, 0.2564, 0.5266], ["C", "2i", 0.248, 0.5031, 0.7635], ["C", "2i", 0.2717, 0.9383, 0.4513], ["C", "2i", 0.2798, 0.3013, 0.9488], ["C", "2i", 0.2937, 0.7897, 0.3832], ["C", "2i", 0.316, 0.2433, 0.4039], ["C", "2i", 0.3292, 0.0816, 0.3686], ["C", "2i", 0.3616, 0.4155, 0.849], ["C", "2i", 0.3952, 0.0265, 0.2446], ["C", "2i", 0.3968, 0.2064, 0.0397], ["H", "2i", 0.0336, 0.4578, 0.2953], ["H", "2i", 0.1454, 0.8531, 0.9148], ["H", "2i", 0.1274, 0.1267, 0.7047], ["H", "2i", 0.1811, 0.6577, 0.1149], ["H", "2i", 0.1478, 0.8386, 0.6369], ["H", "2i", 0.23, 0.3818, 0.5554], ["H", "2i", 0.3107, 0.5901, 0.6846], ["H", "2i", 0.3562, 0.3576, 0.34], ["H", "2i", 0.4553, 0.9501, 0.7818], ["H", "2i", 0.5131, 0.4315, 0.84], ["O", "2i", 0.2616, 0.6405, 0.4178], ["O", "2i", 0.3628, 0.8455, 0.2619], ["O", "2i", 0.4301, 0.7891, 0.9674], ["N", "2i", 0.1055, 0.0891, 0.157], ["N", "2i", 0.2955, 0.1096, 0.1407]], "relaxed_in": "r²SCAN+rVV10", "starting_structure": "a measured one from the Crystallography Open Database"}, "ground_state": {"method": "r²SCAN+rVV10", "program": "dft", "energy_above_hull_meV_per_atom": 252, "magnetic_order": "none"}, "notes_on_the_results": {"notes": ["By Löwdin's projections, N1's p orbital along the axis of Vzz holds 1.58 electrons, and the two across it 1.09 each on average; N2's p orbital along the axis of Vzz holds 1.54 electrons, and the two across it 1.13 each on average. These counts move charge from anions to cations, so they compare only between sites with like neighbours, and to about 0.03 electron. In our tests such counts followed large changes of a gradient, but not always those of about 10%.", "Where the asymmetry is near 1, Vzz's sign and axis say little.", "The remaining notes are on the crystal's structure and ground state.", "Its volume ends 7% smaller than in the measured structure from which it began. The calculation leaves out thermal and zero-point expansion."]}, "run_times": {"this_property": ["r²SCAN+rVV10 single point with electric field gradients (62 atoms, 72 k-points): 30 s on 16 vCPUs (AMD EPYC).", "r²SCAN+rVV10 single point (62 atoms, 72 k-points): 36 s on 16 vCPUs (AMD EPYC).", "Together these used 18 vCPU-minutes."]}}